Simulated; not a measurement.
{"formula": "Pd", "space_group": "Fm-3m", "property": "sound speeds, the Debye temperature, and rough estimates of the thermal conductivity", "method": {"name": "Christoffel's equation for sound, starting from the crystal as relaxed in r²SCAN+D4", "program": "dft", "run_in": "r²SCAN+D4", "by_quantity": ["Debye temperature, longitudinal speed of sound, transverse speed of sound: r²SCAN+D4, from the elastic constants"], "in_general": "The elastic constants, from strained cells in the ground state's own method, give the speeds and the Debye temperature. Cahill's model gives the conductivity of a glass, and Slack's formula a rough one for the crystal, with no scattering calculated and the anharmonicity guessed from Poisson's ratio. In our test on 51 measured crystals, with r²SCAN's elastic constants, Slack's was typically off by a factor of 2.6, either way. The ground state's own program gives the stresses. Our own scripts fit the elastic constants to them, and apply the published formulas."}, "values": {"longitudinal_sound_speed_of_a_polycrystal_in_km/s": 4.77, "shear_sound_speed_of_a_polycrystal_in_km/s": 2.25, "Debye_mean_of_the_sound_speeds_in_km/s": 2.51, "highest_sound_speed_in_any_direction_in_km/s": 5.0, "lowest_sound_speed_in_any_direction_in_km/s": 1.82, "acoustic_impedance_of_a_polycrystal_in_MRayl": 56.8, "Debye_temperature_from_the_elastic_constants_in_K": 304, "least_lattice_thermal_conductivity_at_300_K_by_Cahill's_model_in_W/(m_K)": 0.78, "lattice_thermal_conductivity_at_300_K_by_Slack's_formula_in_W/(m_K)": null}, "structure": {"cell": {"a": 3.902}, "sites": [["Pd", "4a", 0, 0, 0]], "relaxed_in": "r²SCAN+D4", "starting_structure": "a measured one from the Crystallography Open Database"}, "notes_on_the_results": {"notes": ["Sound, from the elastic constants by the DFT code's r²SCAN+D4: in a polycrystal 4.77 km/s lengthwise and 2.25 in shear, from a bulk modulus of 190 GPa, a shear modulus of 60.1 GPa and a density of 11.90 g/cm³. Its acoustic impedance is 56.8 MRayl.", "The three waves' speeds in km/s are 4.52, 2.59 and 2.59 along a. Over all directions they range from 1.82 to 5.00.", "Debye temperature: 304 K, from a mean speed of 2.51 km/s, which is over the single crystal's directions and weights the slowest waves most.", "Cahill's model gives 0.78 W/(m K) at 300 K for the conductivity that its lattice would have as a glass, which is roughly the least that it could have.", "In r²SCAN+D4 it is a metal, whose electrons carry and scatter heat, so Slack's estimate is left out.", "A scan of these strained cells with the program dftd4 found no sharp step in D4."]}, "run_times": {"this_calculation": ["r²SCAN+D4 relaxation in a fixed cell for the elastic constants, 2 runs (1 atom, 29×29×29 k-mesh, spin-polarised, 1 step): 22 to 29 s each on 16 vCPUs (AMD EPYC).", "r²SCAN+D4 relaxation in a fixed cell for the elastic constants (1 atom, 29×29×29 k-mesh, spin-polarised, 1 step): 12 s on 4 vCPUs (AMD EPYC).", "dftd4, D4 dispersion coefficients under strain (1 atom): 1 s on 4 vCPUs (Intel Xeon).", "Together these used 14 vCPU-minutes."]}}